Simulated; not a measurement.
{"formula": "K2AlCl4F", "space_group": "P4/mmm", "property": "effective masses", "method": {"name": "r²SCAN+rVV10 without spin–orbit coupling or phonons, as the bare bands' conductivity masses, averaged over each edge's carriers at 300 K", "program": "The DFT code and BoltzTraP2 26.3.1", "known_error": "In our tests against HSE06 with spin–orbit coupling, r²SCAN's mean masses were 8% off for the electrons of 12 semiconductors and 13% off for the holes of nine, which were mostly too light."}, "notes": ["A carrier's mass is the harmonic mean over directions.", "The distance to the next band is the least at one k-point, among the states within 0.1 eV of the edge.", "The remaining notes are on the crystal's structure and ground state.", "The gap of a halide in r²SCAN+rVV10 is typically 25 to 35% too narrow, by our tests."], "values": {"electron_mass_mₑ": 0.51, "electron_masses_by_direction_mₑ": {"in the ab plane": 0.45, "along c": 0.68}, "electron_density_of_states_mass_mₑ": 0.51, "effective_density_of_conduction_states_at_300_K_per_cm3": 9.1e+18, "conduction_bottom_at": "Γ", "distance_to_the_next_conduction_band_eV": 1.4, "hole_mass_mₑ": 1.6, "hole_masses_by_direction_mₑ": {"in the ab plane": 1.2, "along c": 6.6}, "hole_density_of_states_mass_mₑ": 1.9, "effective_density_of_valence_states_at_300_K_per_cm3": 6.7e+19, "valence_top_at": "Z", "distance_to_the_next_valence_band_eV": 0.43}, "structure": {"cell": {"a": 7.145, "c": 3.767}, "sites": [["K", "2e", 0, 0.5, 0.5], ["Al", "1a", 0, 0, 0], ["Cl", "4j", 0.229, 0.229, 0], ["F", "1b", 0, 0, 0.5]], "relaxed_in": "r²SCAN+rVV10", "starting_structure": "a calculated one, made by putting other elements into a structure from the Materials Project or the Crystallography Open Database and relaxing it with the learned potential PET-OMat"}, "ground_state": {"method": "r²SCAN+rVV10", "program": "dft", "energy_above_hull_meV_per_atom": 14, "magnetic_order": "none"}, "run_times": {"this_property": ["r²SCAN+rVV10 single point with band energies, 2 runs (8 atoms, 48 k-points): 9 s (bands at 40 k-points) and 9 s (bands at 19 k-points) on 4 vCPUs (Intel Xeon).", "r²SCAN+rVV10 single point with band energies, 4 runs (8 atoms, 48 k-points): from 5 s (bands at 125 k-points) to 6 s (bands at 320 k-points) on 16 vCPUs (Intel Xeon), summing to 22 s.", "BoltzTraP2, band interpolation and Boltzmann transport (8 atoms, 5 bands, 299 irreducible k-points): 14 s on 4 vCPUs (Intel Xeon).", "Together these used 8.0 vCPU-minutes."]}}